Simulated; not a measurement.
{"formula": "CrH2P3O10", "space_group": "P2_1/c", "property": "effective masses", "method": {"name": "r²SCAN+U without spin–orbit coupling or phonons, as the bare bands' conductivity masses, averaged over each edge's carriers at 300 K", "program": "The DFT code and BoltzTraP2 26.3.1"}, "notes": ["A carrier's mass is the harmonic mean over directions.", "The distance to the next band is the least at one k-point, among the states within 0.1 eV of the edge.", "A density-of-states mass is that of one band with both spins which would hold as many carriers.", "The moments are held in their order, which a real crystal may have lost at 300 K. Another order, even of nearly the same energy, can halve or double a heavy mass.", "Values are capped at 50 mₑ. A heavier mass is only rough, and the interpolation's noise can make it far too light.", "These masses can depend strongly on the U, and with the same U two codes differed by a quarter in one of our tests. Real carriers in such a crystal may hop as small polarons, which are left out.", "Coordinates of k are in the reciprocal axes of the conventional cell.", "The remaining notes are on the crystal's structure and ground state.", "In our tests on oxides, the gap in r²SCAN with a U missed measured ones by 0.5 eV on average, and was about as often too wide as too narrow.", "r²SCAN+U can choose the wrong magnetic order, or give one to a crystal that really has none."], "caution": "Some of these results are doubtful; see the notes after them.", "values": {"electron_mass_mₑ": 36, "electron_masses_by_direction_mₑ": {"at 8° from the normal to the bc plane": 28, "along b": 40, "at 8° from c": 46}, "electron_density_of_states_mass_mₑ": 12, "effective_density_of_conduction_states_at_300_K_per_cm3": 1e+21, "conduction_bottom_at": "near k = (0.38, 0, −0.59)", "distance_to_the_next_conduction_band_of_its_spin_eV": 0.0, "distance_to_the_conduction_bottom_of_the_other_spin_eV": 0.86, "hole_mass_mₑ": 14, "hole_masses_by_direction_mₑ": {"along b": 5.9, "at 14° from the normal to the bc plane": 26, "at 14° from c": "over 50"}, "hole_density_of_states_mass_mₑ": 8.6, "effective_density_of_valence_states_at_300_K_per_cm3": 6.3e+20, "valence_top_at": "zone-boundary point k = (0.5, 0, 0)", "distance_to_the_next_valence_band_of_its_spin_eV": 0.0, "distance_to_the_valence_top_of_the_other_spin_eV": 1.06}, "structure": {"cell": {"a": 7.367, "b": 8.723, "c": 12.39, "beta": 113}, "sites": [["Cr", "4e", 0.2452, 0.0682, 0.2063], ["H", "4e", 0.2237, 0.137, 0.4448], ["H", "4e", 0.25, 0.6822, 0.8873], ["P", "4e", 0.1423, 0.1127, 0.7935], ["P", "4e", 0.2081, 0.6179, 0.4781], ["P", "4e", 0.353, 0.1085, 0.6359], ["O", "4e", 0.0108, 0.1447, 0.0761], ["O", "4e", 0.0752, 0.5803, 0.7509], ["O", "4e", 0.1983, 0.2206, 0.3142], ["O", "4e", 0.2025, 0.0826, 0.5085], ["O", "4e", 0.228, 0.0396, 0.7071], ["O", "4e", 0.2564, 0.0286, 0.9135], ["O", "4e", 0.299, 0.5837, 0.6064], ["O", "4e", 0.3237, 0.7541, 0.4555], ["O", "4e", 0.3992, 0.2257, 0.1688], ["O", "4e", 0.4704, -0.0078, 0.3395]], "relaxed_in": "r²SCAN+U (U = 1 eV on Cr)", "starting_structure": "a calculated one from the Materials Project"}, "ground_state": {"method": "r²SCAN+U", "program": "dft", "energy_above_hull_meV_per_atom": 0, "magnetic_order": "ferromagnetic", "kind_of_order_is_decided_in_this_method": false}, "notes_on_the_results": {"notes": ["The valence band comes within 0.02 eV of its top at a point near k = (0.38, 0, −0.59) too.", "Holes, whose edge lies at the zone-boundary point k = (0.5, 0, 0): 5.86 mₑ along b, 26.0 at 14° from the normal to the bc plane and 84 at 14° from c, with a harmonic mean of 13.6. Their band comes within 0.02 eV of that edge at a point near k = (0.38, 0, −0.59), where the gap counts as direct. Their density-of-states mass, that of one band with both spins which would hold as many carriers as all their valleys do, is 8.57 mₑ. At the edge's own wavevector, the next band of its spin lies 0.03 eV lower. Among the states within 0.1 eV of the edge, that vertical distance falls to zero. The other spin's edge lies about 1.06 eV lower.", "The remaining notes are on the crystal's structure and ground state.", "The magnetic order is undecided, since the lowest states are too close to rank with confidence."], "on_the_method": {"known_error": "We have no test on magnets or on bands as narrow as its electrons' and holes', whose masses depend strongly on the functional and the U, and whose real carriers often hop as small polarons."}}, "run_times": {"this_property": ["r²SCAN+U single point with band energies, 8 runs (64 atoms, 60 k-points, spin-polarised): from 43 s (bands at 2 k-points) to 3.4 min (bands at 180 k-points) on 16 vCPUs (AMD EPYC), summing to 21 min.", "BoltzTraP2, band interpolation and Boltzmann transport (64 atoms, 20 bands, 304 irreducible k-points): 6 s on 4 vCPUs (AMD EPYC).", "Together these used 5.7 vCPU-hours."]}}